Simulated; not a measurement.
{"step": "CH3NCH* → CH3NC* + H*", "face": "CoSi(100)", "about": "Part of a network of reactions for the thermal atomic layer deposition of CoSi on itself. The slab was cut from the crystal at rev-vdW-DF2's lattice (a = 4.419 Å), and is 7.5 Å thick, with its lowest 50% of atoms held and Co and Si outermost. In rev-vdW-DF2 it had the lowest surface energy, by only 1 to 3%, of 29 endings of 6 low-index faces that aren't polar, each in its smallest cell, at chemical potentials midway between those of the film's equilibria with its two neighbouring solids. In rev-vdW-DF2's tests of this slab with Cl, CO and an adatom, a finer k-mesh than the energies' moved an energy of adsorption by up to 0.008 eV (0.5%), a wider cell (where the site was the same) by 0.005 eV (0.3%), and more held layers by 0.01 eV (0.7%), where the percentages are of those energies' mean size. The clean slab has no moment in rev-vdW-DF2, but r²SCAN+rVV10 has a magnetic state that is 20 meV an atom lower, which isn't used.", "method": "Plane-wave PAW DFT in our DFT code. rev-vdW-DF2 made the structures and vibrations, from starts that learned potentials proposed, and r²SCAN+rVV10, optB88-vdW and RPBE are single points on those structures. optB88-vdW is close kin to rev-vdW-DF2, so their agreement shows little, and RPBE has no dispersion, so it binds large fragments too weakly. A star marks what is adsorbed. Each fragment is alone in its cell on a clean face, where a film that grows is crowded and rough. Energies are electronic, with no zero-point energy unless they say so. The slab is Co48Si48, with its lowest 48 atoms held, in a cell of 1.17 nm² by 25 Å, with a dipole correction. Its k-mesh is 2×2 shifted for structures and 3×3 for energies, which are extrapolated from a Gaussian smearing of 0.2 eV. Each energy had a search for lower electronic states. rev-vdW-DF2's also tested for a magnet, and the other methods have spin only where it found one. Wavenumbers are with the slab held still, so by the reduced mass the stretch of a bond to one of its atoms is too low, by up to about half where that atom is much the lighter. Reactants and products are each at their lowest found, and apart, from runs that aren't among those timed here. Atoms count as bonded within 1.22 times the sum of their covalent radii plus 0.1 Å, and hollows of different stacking aren't told apart.", "search": "The learned potential PET-MAD began 18 scans and 40 guesses with the bonds half made, and refined the lowest, which it also tried at 24 other places. Another learned potential climbed from 32 copies of the lowest tops. DFT tried 3 of the lowest paths, and a lower one may exist. Moves between sites and conformers are taken to be faster than the step. One calculator jumped between all these structures, which is the likely cause of any warning on its trajectory's energy.", "known_errors": ["Against 15 barriers of small molecules on Ru, Rh, Ir and NiAl, derived from measurements (three are those of functionals that match molecular beams, one of them RPBE), the mean absolute error was 0.41 eV (46% of the mean size) in rev-vdW-DF2, 0.50 (55%) in r²SCAN+rVV10, 0.35 (39%) in optB88-vdW and 0.16 (18%) in RPBE. On average rev-vdW-DF2 put the 7 from the gas 0.56 eV (77%) too low, the 5 splittings on the surface 0.29 eV (31%) too low and the 3 recombinations 0.28 eV (22%) too high. In rev-vdW-DF2, 29 differences between them of over 0.2 eV (0.87 on average) were 58% off, and 86% had the right sign. So rev-vdW-DF2 missed our pass mark (0.2 eV and 25%, with differences under 50% off and 85% right in sign). RPBE met it. Trends between faces are barely tested. No measured case had a halogen, a precursor or a large ligand, or was on Mo or a silicide.", "A random 162 steps were searched again on PET-MAD alone, about three times as hard and from another seed. In rev-vdW-DF2 its top was over 0.1 eV lower (about 14% of a typical barrier) in 24, and that much higher in 11. Only 10 of the lower ones were converged saddles that lead to the products, and those were at most 0.5 eV lower.", "As a test of the program alone, VASP made r²SCAN+rVV10 single points on the same structures for 1099 steps of smaller fragments without spin. Its barriers differed from our DFT code's by a mean 0.004 eV (0.6% of their mean size), and by at most 0.03."], "outcome": "The top is a saddle that was converged on DFT's forces, with a negative curvature along its mode. DFT relaxations from its two sides gave the structures before and after it. Those could stop at 0.05 eV/Å, so either may be a shelf and no true minimum.", "top_above_the_reactants_eV": {"rev-vdW-DF2": 0.97, "r²SCAN+rVV10": 0.99, "optB88-vdW": 1.03, "RPBE": 0.9, "range": "0.13 eV, 13% of their mean size (0.06 eV without RPBE)"}, "reaction_energy_eV": {"rev-vdW-DF2": 0.31, "r²SCAN+rVV10": 0.3, "optB88-vdW": 0.32, "RPBE": 0.1, "range": "0.22 eV, 85% of their mean size (0.02 eV without RPBE)", "signs": "agree"}, "rates": {"about": "By transition-state theory, at kT/h over the highest in free energy of the top and the two sides, with no tunnelling, diffusion or count of equivalent paths. Where two fragments meet, a constant is per site, and is to be multiplied by both coverages. The adsorbate's atoms vibrate harmonically on a rigid slab, with imaginary modes and those under 50 cm⁻¹ raised to that, which understates the entropy of what is loosely bound.", "°C": [200, 300, 400], "forward": {"rev-vdW-DF2_zero_point_change_to_the_top_eV": -0.16, "rev-vdW-DF2_prefactor_over_the_top_at_300_°C_per_s": "2.2e+14", "log10_rate_constant_per_s": {"rev-vdW-DF2": [5.6, 7.2, 8.4], "r²SCAN+rVV10": [5.3, 7.0, 8.2], "optB88-vdW": [4.9, 6.7, 7.9], "RPBE": [6.4, 7.9, 8.9], "range": [1.5, 1.2, 1.0], "range_without_RPBE": [0.7, 0.5, 0.5]}}, "backward": {"rev-vdW-DF2_zero_point_change_to_the_top_eV": -0.03, "rev-vdW-DF2_prefactor_over_the_top_at_300_°C_per_s": "4.1e+12", "log10_rate_constant_per_s": {"rev-vdW-DF2": [5.8, 7.0, 7.9], "r²SCAN+rVV10": [5.5, 6.8, 7.7], "optB88-vdW": [5.3, 6.6, 7.5], "RPBE": [4.4, 5.8, 6.9], "range": [1.4, 1.2, 1.0], "range_without_RPBE": [0.5, 0.4, 0.4]}}}, "in_rev-vdW-DF2": {"apart": {"CH3NCH*": "C to 1 Co; N to 1 Si", "CH3NC*": "C to 1 Co", "H*": "H to 1 Co and 1 Si"}, "along_the_path": {"before": {"eV_against_the_top_on_the_structures_mesh": -0.07, "parting_C1–H2_Å": 1.21, "bonded": "C to 1 Co; H to 1 Co"}, "top": {"eV_against_the_top_on_the_structures_mesh": 0.0, "parting_C1–H2_Å": 1.5, "bonded": "C to 1 Co; H to 1 Co"}, "after": {"eV_against_the_top_on_the_structures_mesh": -0.2, "parting_C1–H2_Å": 2.26, "bonded": "C to 1 Co; H to 1 Co and 1 Si"}}, "at_the_top": {"bonds_to_the_slab_Å": {"C1–Co(s)": [1.76], "H2–Co(s)": [1.53]}, "own_bonds_Å": {"C1–N3": 1.2, "N3–C4": 1.43, "C4–H5": 1.1, "C4–H6": 1.1, "C4–H7": 1.1}, "bader_charge_e": -0.12, "bader_charges_e": {"C1": 0.69, "H2": -0.01, "N3": -1.33, "C4": 0.41, "H5": 0.04, "H6": 0.04, "H7": 0.04}, "work_function_eV": {"clean": 4.79, "with_it": 4.21}, "d_band_centre_of_the_bonded_atoms_when_clean_eV": -1.05, "largest_move_of_a_slab_atom_Å": 0.22, "wavenumbers_cm-1": "510i 33 43 58 128 181 363 410 438 476 1004 1091 1103 1392 1419 1436 1861 1992 2894 2988 3012", "structure_Å": "C1 0.00 0.00 1.71; H2 0.99 1.11 1.50; N3 -0.36 -0.37 2.80; C4 -1.24 -1.29 3.46; H5 -1.96 -0.74 4.07; H6 -0.66 -1.95 4.11; H7 -1.79 -1.89 2.71; Co(s) 0.52 0.57 0.14"}}, "run_times": ["a search for a fragment's poses with the learned potential PET-MAD (103 atoms): 579 s on 16 vCPUs (AMD EPYC).", "a search for a step's saddles with the learned potential PET-MAD (103 atoms): 1,401 s on 16 vCPUs (AMD EPYC).", "rev-vdW-DF2 search for a saddle and its ends in our DFT code, with the learned potential PET-MAD choosing the steps, 2 runs (103 atoms): 522 to 831 s each on 16 vCPUs (AMD EPYC).", "rev-vdW-DF2 relaxation of a slab in our DFT code (96 atoms): 26 s on 16 vCPUs (AMD EPYC).", "rev-vdW-DF2 single point on a slab in our DFT code, with a search for lower electronic states, 3 runs (96 to 103 atoms): 18 to 779 s each on 16 vCPUs (AMD EPYC).", "r²SCAN+rVV10 single point on a slab in our DFT code, with a search for lower electronic states, 2 runs (96 to 103 atoms): 173 to 250 s each on 16 vCPUs (AMD EPYC).", "optB88-vdW single point on a slab in our DFT code, with a search for lower electronic states, 2 runs (96 to 103 atoms): 42 to 93 s each on 16 vCPUs (AMD EPYC).", "RPBE single point on a slab in our DFT code, with a search for lower electronic states, 2 runs (96 to 103 atoms): 36 to 81 s each on 16 vCPUs (AMD EPYC).", "searches for saddles and their ends with a learned potential, and not DFT (103 atoms): 41 s on one shared H100.", "rev-vdW-DF2 force constants of an adsorbate by finite differences in our DFT code, 2 runs (103 atoms): 474 to 531 s each on 16 vCPUs (AMD EPYC)."]}